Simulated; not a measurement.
{"formula": "Y9Al3O2", "space_group": "P-3m1", "property": "electron–phonon coupling and superconductivity", "method": {"name": "An attempt at harmonic phonons and their coupling to the electrons by linear response in r²SCAN, without spin–orbit coupling, and then at the isotropic Eliashberg equations, with an assumed μ* of 0.13, the conventional value (arXiv:cond-mat/9604124), which we take at the phonons' root mean square energy", "program": "dft", "known_error": "In our tests on 39 superconductors it gave 0.3 to 5.5 times the measured transition temperature, and typically 1.3 times, on 20 its λ was typically 1.5 times the value inferred from experiment, and a few metals that hardly superconduct, or don't, got transitions of up to 12 K."}, "caution": "Some of these results are doubtful; see the notes after them.", "structure": {"cell": {"a": 6.738, "c": 8.26}, "sites": [["Y", "3e", 0.5, 0, 0], ["Y", "6i", 0.1675, 0.8325, 0.3325], ["Al", "1a", 0, 0, 0], ["Al", "2d", "1/3", "2/3", 0.6669], ["O", "2d", "1/3", "2/3", 0.1587]], "relaxed_in": "r²SCAN", "starting_structure": "a guess, made by putting other elements into a known structure and scaling its cell"}, "values": {"electron_phonon_coupling_lambda": null, "superconducting_temperature_K": null}, "ground_state": {"method": "r²SCAN", "program": "dft", "energy_above_hull_meV_per_atom": 49, "magnetic_order": "ferromagnetic", "kind_of_order_is_decided_in_this_method": false}, "notes_on_the_results": {"notes": ["No value is given. The ground state has moments, which a run in PBEsol didn't keep, and this calculation is of the crystal without them.", "The run's numbers follow all the same. They may be far off.", "The DFT code relaxed the crystal again in r²SCAN, where its volume is 0.3% smaller. Linear response gave its harmonic phonons and their coupling to the electrons, on a mesh that stands for a supercell 14 Å wide. The electrons' smearing of 0.4 eV, with which the phonons were calculated, can hide a weak charge-density wave. For the sums over the Fermi surface, the phonons and their coupling were interpolated onto a much denser mesh.", "Coupling: λ = 0.80, with 1.05 states per eV per atom at r²SCAN's Fermi level. The density of states is averaged over much less than 0.1 eV, and a mean over that range differs from it. The phonons that couple have a logarithmic mean of 15.4 meV and a root mean square of 20.1 meV, so λ⟨ω²⟩ = 326 meV². That product goes inversely as the mass of the atoms that move, so it weighs light atoms most, and compares the strength of scattering only between crystals of like masses. The highest phonon is 47.1 meV.", "Phonons under 14.9 meV give half of λ. By wavevector, the 46% of the zone that couples most strongly gives half. The three lowest of the 42 branches give 10%. By the atoms that move, Y gives 0.65, Al gives 0.07 and O gives 0.08.", "Transition: the isotropic Eliashberg equations give 6.4 K with an assumed repulsion of μ* = 0.13 at the phonons' root mean square energy, 8.2 K with 0.10 and 4.8 K with 0.16. McMillan's formula gives 6.8 K, and Allen and Dynes's 7.1 K.", "The anisotropic equations, which let the gap vary over the Fermi surface as it can in a clean crystal, and follow the density of states away from the Fermi level, give 7.5 K. At a quarter of that temperature, the middle 90% of the states at the Fermi level have gaps of 0.94 to 1.38 meV, a spread of 37% of their mean.", "The coupling makes the electrons 1 + λ = 1.80 times as heavy, and with that their heat capacity over the temperature is γ = 62.32 mJ/(mol K²) per formula unit. The bands alone give a plasma energy of E = 2.8 eV and a Fermi speed of v = 0.26 × 10⁶ m/s, in the mean over directions. Without defects, the London penetration depth is then ħc√(1 + λ)/E = 93 nm. Mitrović's fit gives a superconducting gap of Δ = 1.01 meV for the isotropic transition, and so a coherence length of ħv/(πΔ(1 + λ)) = 30 nm.", "With an eighth of the points on the mesh for the Fermi surface, λ comes out within 1%, and the transition within 0.1 K. The density of states on the mesh for the Fermi surface is 6% above the converged one, so λ is probably about as much too high. The figure that is given for the states at the Fermi level is the converged one, and not the mesh's. There were 2 runs, in which the phonons' mesh, the k-points and the Fermi surface's mesh stood for supercells of the following widths. At 14, 29 and 86 Å, the Fermi surface wasn't well resolved, and λ was 0.80. The run at 14, 29 and 114 Å gave this result. The phonons' own mesh wasn't refined. The phonons were calculated directly at none of the wavevectors that would double the primitive cell, so an instability there could be missed.", "The Fermi level lies on a narrow peak, where the density of states is 27% above its mean over about 0.2 eV either way. The smeared phonons don't feel that peak, and scattering would wash it out, so λ may be too high. Spin fluctuations are left out, and if they are strong here they would lower the transition, or remove it.", "The remaining notes are on the crystal's structure and ground state.", "The magnetic order is undecided, since a rougher run with opposed spins, which are slight within the atomic spheres, ended near or below parallel spins and wasn't followed up. DFT often gives a metal weak moments that the real one lacks, so this one's may not be real."]}, "run_times": {"this_property": ["r²SCAN single point, 2 runs (14 atoms): 5 s (36 k-points) and 25 s (288 k-points) on 4 vCPUs (Intel Xeon).", "r²SCAN relaxation (14 atoms, 144 k-points, 4 steps): 7 s on 16 vCPUs (Intel Xeon).", "r²SCAN DFPT electron–phonon coupling with its ground state, Boltzmann resistivity and Eliashberg equations, 2 runs (14 atoms, 72 k-points, 9-point q-mesh): 32 min (1,944-point fine k- and q-mesh) and 36 min (4,608-point fine k- and q-mesh) on 60 vCPUs (Intel Xeon).", "Together these used 67 vCPU-hours."]}}